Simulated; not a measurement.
{"formula": "MgTi11O20", "space_group": "Pm", "property": "Bader charges", "method": {"name": "r²SCAN+U (U = 1.4 eV on Ti), with Bader's analysis of the density", "program": "our DFT code", "known_error": "In our tests on over 100 crystals, our DFT code's and VASP's mean charges of an element differed by 0.01 e in the median, and by about 0.3 e at most, in perchlorates, where our DFT code's match a calculation with all the electrons."}, "notes": ["Sites are numbered by element in the order of the structure's list, and are given only where an element's atoms differ by 0.05 e or more.", "A Bader charge is not an oxidation state: in a salt it's usually smaller, and in an alloy it also counts how the atoms share the space.", "Our own script averages the atoms' charges, and gives any maximum of the density on a bond between two like atoms of a non-metal or metalloid to those atoms.", "The remaining notes are on the crystal's structure and ground state.", "r²SCAN+U can choose the wrong magnetic order, or give one to a crystal that really has none.", "A U can give moments to a compound with one d electron that really has none, as it does the metal SrVO₃, and VO₂, whose ions really pair.", "With a U, an order of the d orbitals can distort a crystal far more than it really does."], "caution": "The crystal's structure or ground state is in some doubt; see the notes after the results.", "values": {"mean_charges_e": {"Mg": 1.77, "Ti": 2.21, "O": -1.3}, "charges_of_unlike_sites_e": {"Ti1": 2.09, "Ti2": 2.09, "Ti3": 2.08, "Ti4": 2.08, "Ti5": 2.08, "Ti6": 2.09, "Ti7": 2.08, "Ti8": 2.36, "Ti9": 2.35, "Ti10": 2.36, "Ti11": 2.09, "Ti12": 2.36, "Ti13": 2.35, "Ti14": 2.09, "O1": -1.41, "O2": -1.35, "O3": -1.37, "O4": -1.39, "O5": -1.35, "O6": -1.41, "O7": -1.34, "O8": -1.38, "O9": -1.34, "O10": -1.32, "O11": -1.31, "O12": -1.34, "O13": -1.24, "O14": -1.24, "O15": -1.23, "O16": -1.27, "O17": -1.34, "O18": -1.31, "O19": -1.32, "O20": -1.31, "O21": -1.23, "O22": -1.27, "O23": -1.28, "O24": -1.23}, "mean_basin_volumes_Å3": {"Mg": 4.7, "Ti": 7.8, "O": 14.3}}, "structure": {"cell": {"a": 7.536, "b": 10.024, "c": 10.569, "beta": 109.93}, "sites": [["Mg", "1a", 0, 0, 0], ["Mg", "1b", 0.3117, 0.5, 0.541], ["Ti", "1a", 0.0039, 0, 0.5018], ["Ti", "1a", 0.4892, 0, 0.2444], ["Ti", "1a", 0.5077, 0, 0.7462], ["Ti", "1b", 0.3003, 0.5, 0.0379], ["Ti", "1b", 0.8022, 0.5, 0.7887], ["Ti", "1b", 0.8043, 0.5, 0.2861], ["Ti", "2c", 0.3314, 0.1858, 0.9943], ["Ti", "2c", 0.336, 0.191, 0.498], ["Ti", "2c", 0.4678, 0.3127, 0.7947], ["Ti", "2c", 0.4693, 0.3122, 0.292], ["Ti", "2c", 0.8328, 0.1843, 0.2458], ["Ti", "2c", 0.8401, 0.1864, 0.7453], ["Ti", "2c", 0.9672, 0.3098, 0.0436], ["Ti", "2c", 0.974, 0.3182, 0.5406], ["O", "1a", 0.284, 0, 0.0653], ["O", "1a", 0.2971, 0, 0.5592], ["O", "1a", 0.7865, 0, 0.3205], ["O", "1a", 0.7949, 0, 0.8088], ["O", "1b", 0.0107, 0.5, 0.9739], ["O", "1b", 0.0187, 0.5, 0.4655], ["O", "1b", 0.5101, 0.5, 0.2254], ["O", "1b", 0.5195, 0.5, 0.7303], ["O", "2c", 0.0543, 0.1908, 0.9077], ["O", "2c", 0.0652, 0.1822, 0.4177], ["O", "2c", 0.2411, 0.3239, 0.1325], ["O", "2c", 0.2604, 0.315, 0.6295], ["O", "2c", 0.3794, 0.3707, 0.926], ["O", "2c", 0.3852, 0.3615, 0.4294], ["O", "2c", 0.421, 0.1347, 0.3588], ["O", "2c", 0.4326, 0.134, 0.8521], ["O", "2c", 0.5472, 0.1826, 0.1623], ["O", "2c", 0.5644, 0.1817, 0.6573], ["O", "2c", 0.7392, 0.3196, 0.3713], ["O", "2c", 0.7446, 0.3171, 0.8759], ["O", "2c", 0.8737, 0.3694, 0.1727], ["O", "2c", 0.8763, 0.3638, 0.6799], ["O", "2c", 0.926, 0.1405, 0.1065], ["O", "2c", 0.9311, 0.1316, 0.6148]], "relaxed_in": "r²SCAN+U (U = 1.4 eV on Ti)", "starting_structure": "a calculated one from the Materials Project"}, "ground_state": {"method": "r²SCAN+U", "program": "our DFT code", "energy_above_hull_meV_per_atom": 1, "magnetic_order": "ferrimagnetic", "kind_of_order_is_decided_in_this_method": false}, "notes_on_the_results": {"notes": ["The remaining notes are on the crystal's structure and ground state.", "The crystal's relaxation began in space group P2_1/m with 64 atoms in the primitive cell, and didn't keep that symmetry.", "The magnetic order is undecided, since the runs disagree on how the lowest states rank.", "Against the structure on which the magnetic orders were first compared, the lowest one's relaxation shifts atoms by up to 0.15 Å."]}, "run_times": {"this_property": ["Our DFT code, r²SCAN+U single point with Bader charges (64 atoms, 48 k-points, spin-polarised): 7.5 min on 16 vCPUs (AMD EPYC)."]}}